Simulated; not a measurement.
{"molecule": "SiO2", "what": "The cross section and rate for the ionisation of silicon dioxide by electrons, with its polarisability, in the gas", "formula": "O2Si", "about": "Each species is calculated as one molecule in vacuum, in its lowest form found. Molecules are chosen to fill series, and some have never been made.", "series": ["The ions of MO2, in the gas"], "method": {"structure": "The lowest form found of the neutral, a singlet, from starts that the learned potential OrbMol-v2 proposed. It was relaxed in ωB97X-D3(BJ), in PySCF.", "cross_section": "The binary-encounter-Bethe (BEB) model of Kim and Rudd (Phys. Rev. A 50, 3954), a formula with no fitted constant, on the binding and kinetic energies of Hartree–Fock orbitals from PySCF 2.15.1. Those are in def2-TZVP. The level with the largest share (100%) of the orbital that ωB97X-D3(BJ)'s ion lacks is moved to ωB97M-V's vertical ionisation energy, as is any that lies above that, and the others keep Hartree–Fock's energies, which are often too deep. The rates depend strongly on those levels, so they're rougher than the peak. It's the total over all the ions that a collision gives, but leaves out excitation followed by autoionisation. Orbitals of like energies are listed together. Atoms beyond Ne have that basis uncontracted, and SBKJC core potentials, after Huo and Kim (Chem. Phys. Lett. 319, 576). Ionisation from those cores is left out.", "on_G₀W₀'s_levels": "The same sum, on ωB97X-D3(BJ)'s orbitals in that basis, with their binding energies from PySCF's G₀W₀ (density-fitted, by analytic continuation), and with no level moved. Each estimates a band of the photoelectron spectrum, without spin–orbit coupling, though beyond about 20 eV a real band often breaks up into satellites. Levels that DFT puts deeper than 40 eV only keep DFT's energies, and are marked so. A level's make-up is Löwdin's, in the free atoms' orbitals.", "dipole_and_polarisability": "ωB97M-V without its VV10 term, in PySCF, with all electrons in x2c-TZVPPall and diffuse functions. The polarisability is the electronic part alone, from the dipole in small static fields."}, "checks_against_measurements": ["On 13 measured peak cross sections of main-group molecules (etchants, CO2 and halides of Si, Ga, Ge and Sn), BEB on Hartree–Fock's levels is off by a mean of 1.54 Å² (20.6%), and it misses the limits that were set beforehand (20% in values, 50% in their differences, and 85% of those with the right sign). Its mean signed error is -9.8%, and its largest is 3.71 Å². Its differences between related molecules are 38% off, and 10 of the 11 that are clearly not zero have the right sign. On those 13, BEB on G₀W₀'s levels is off by 22.7%, and misses the limits too. On 7 more (alcohols, oxides of nitrogen and C2H2), which are too few to judge, the two are off by 12.5% and 20.6%, or 16.1% and 19.5% with a rough value for SiMe4.", "The rates, and the cross sections away from the peak, aren't checked.", "On 240 measured photoelectron bands up to 20 eV, of 50 small closed-shell molecules with no metal (matched in order), G₀W₀ is off by a mean of 0.24 eV (1.6%) and at most 1.0 eV, which passes the limit of 3% that was set beforehand. On 58 measured first bands of closed shells, many with heavy atoms, G₀W₀ is off by a mean of 0.15 eV (1.3%) and at most 0.5 eV, which passes the limit of 3% that was set beforehand. Radicals' aren't checked.", "On 16 measured polarisabilities (of hydrides, halides, three metallocenes and OsO4), ωB97M-V is off by a mean of 0.31 Å³ (3.6%), which passes the limit of 6% that was set beforehand, as do its trends. It had no case like this one, so this counts as unchecked."], "doubts": ["Some of these results are doubtful; see the notes after them."], "vertical_ionisation_energy_eV": {"ωB97M-V": 12.75, "PBE0-D3(BJ)": 12.52, "r²SCAN-D4": 12.39, "B2GP-PLYP-D3(BJ)": 12.92, "CCSD(T)": 12.8}, "Hartree–Fock_orbitals_[binding_eV,kinetic_eV,electrons]": [[13.9, 56.5, 4, "moved to the ionisation energy"], [15.0, 47.6, 4], [15.5, 60.6, 2], [17.8, 52.5, 2], [35.3, 75.1, 2], [36.1, 69.9, 2], [560.1, 794.6, 4]], "BEB_cross_section_Å²": {"15 eV": 0.238, "20 eV": 1.33, "30 eV": 3.05, "50 eV": 4.63, "70 eV": 5.15, "100 eV": 5.24, "200 eV": 4.43, "500 eV": 2.74, "1000 eV": 1.69}, "its_peak": {"eV": 90, "Å²": 5.26}, "BEB_rate_coefficient_for_Maxwellian_electrons_m³_per_s": {"kT = 2 eV": {"value": 3.9e-17, "with_the_methods'_highest_and_lowest_ionisation_energies": [3.6e-17, 4.6e-17]}, "kT = 3 eV": {"value": 5e-16, "with_the_methods'_highest_and_lowest_ionisation_energies": [4.7e-16, 5.5e-16]}, "kT = 5 eV": {"value": 4.5e-15, "with_the_methods'_highest_and_lowest_ionisation_energies": [4.3e-15, 4.8e-15]}, "kT = 10 eV": {"value": 2.9e-14, "with_the_methods'_highest_and_lowest_ionisation_energies": [2.9e-14, 3e-14]}}, "on_G₀W₀'s_levels": {"G₀W₀_levels_[binding_eV,kinetic_eV,electrons,make-up]": [[12.8, 58.7, 4, "97% O 2p"], [14.0, 47.0, 4, "73% O 2p, 25% Si 3p"], [14.1, 63.1, 2, "91% O 2p"], [16.2, 53.2, 2, "67% O 2p"], [30.0, 76.7, 2, "74% O 2s, 22% Si 3p"], [30.8, 69.9, 2, "77% O 2s"], [523.6, 793.9, 4, "100% O 1s", "DFT's"]], "BEB_cross_section_Å²": {"15 eV": 0.348, "20 eV": 1.61, "30 eV": 3.41, "50 eV": 5.12, "70 eV": 5.65, "100 eV": 5.71, "200 eV": 4.8, "500 eV": 2.95, "1000 eV": 1.82}, "its_peak": {"eV": 87, "Å²": 5.74}, "BEB_rate_coefficient_for_Maxwellian_electrons_m³_per_s": {"kT = 2 eV": 4.8e-17, "kT = 3 eV": 6e-16, "kT = 5 eV": 5.3e-15, "kT = 10 eV": 3.3e-14}, "agreement": "Its first level, at 12.83 eV, is 1% above ωB97M-V's vertical ionisation energy. Its peak is 9% above that on Hartree–Fock's levels, and its rate at kT = 3 eV is 22% above theirs."}, "in_ωB97M-V": {"dipole_moment_D": 0.0, "mean_polarisability_Å³": 4.33}, "atoms_in_ωB97X-D3(BJ)_Å": "Si 0.000 0.000 0.000; O 1.407 -0.130 0.517; O -1.407 0.130 -0.517", "notes_on_the_results": {"doubts": ["In the reference determinant of B2GP-PLYP-D3(BJ), SiO2⁺ at the neutral's structure is a mixture of spins (⟨S²⟩ is 0.91, against 0.75 for a pure doublet), which makes B2GP-PLYP-D3(BJ) less sure."]}, "run_times": ["ωB97X-D3(BJ) relaxations of a neutral species, with its vibrations, and its single points in four functionals and with spin–orbit coupling, and its ions at that structure, its Hartree–Fock orbitals and its dipole in small fields, in PySCF (3 atoms): 82 s on 4 vCPUs (AMD EPYC).", "ωB97X-D3(BJ) single points of a neutral and its cation, with the neutral's Hartree–Fock orbitals and G0W0 levels, in PySCF (3 atoms): 10 s on 4 vCPUs (AMD EPYC)."]}